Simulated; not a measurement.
{"kind": "a ferroelectric domain wall in a random alloy", "material": "PbTi₀.₅₈₃Zr₀.₄₁₇O₃", "phase": "the tetragonal perovskite (P4mm), whose non-polar parent is cubic", "condition": "on its own relaxed lattice", "wall": "180° wall on (100), as it was built. ", "method": "Plane-wave PAW DFT at 0 K, with no applied field and no zero-point energy, in the DFT code, whose builds are named with the runs below. The main method is r²SCAN+rVV10, on whose forces the structures were relaxed. The periodic cell has 180 sites and two walls, and is 36 Å long. It holds one random arrangement (number 2), with the guests spread evenly over the planes, and its lattice is the single domain's, relaxed in the host's shape. The wall's energy is the mean of four walls, from two cells in which the domains have changed places, so that the alloy's local preference for either domain cancels. One wall was then put at four places, 4.0 Å apart, which climbing elastic bands join, with the wall held flat, so that all the rows of atoms in one plane reverse together. A wall that moves row by row meets lower barriers. The learned potential PET-MAD proposed starts and steps. It relaxed 6 shaken copies of each single domain, 11 of each place of the wall and several starting paths for each band, and DFT tried the lowest. A copy of a single domain in which a row had reversed wasn't counted, though in a rich alloy one can be lower. The values in r²SCAN, PBEsol, LDA and HSE06 are single points on the main method's structures, which tend to agree better than separate relaxations would. In one test such points' barriers in the LDA and HSE06 changed by 15 mJ/m² with the cell's length, or about a fifth of a typical 180° wall's. The DFT code's energies are on a shifted 3×3×1 k-mesh, where the relaxations and the images of the bands had 2×2×1, at a cutoff of 540 eV (510 in HSE06). Its search for lower electronic states was on for each of those points, which were closed shells, without spin.", "numerical_checks": "One arrangement in a small cell is only a sample. Along one series of AlScN the wall's energy strayed from a smooth trend by up to about 20%. Barriers hold only for the cell that is named, since in AlN eight lone defects' effects on one changed by 100% of their mean size, on average, in a cell of twice the area.", "series": ["The 180° wall on (100), in PbTiO₃ alloyed with Zr, in arrangement 2, changing the share of its Ti that is replaced", "The 180° wall on (100), in PbTiO₃ with about 42% of its Ti replaced, in arrangement 2, changing the guests"], "lab_check": "No measured barrier or binding energy was found, nor any directly measured wall energy, so those are unchecked. The check on walls' widths was missed. In the main method PbTiO₃'s 90° wall has a width 2ξ of 3.5 Å, against 10 to 15 Å imaged at room temperature (65 to 77% less), and its energy of 70 mJ/m² is 40% above an estimate from those images (both as quoted in arXiv:cond-mat/0109257). Its 180° wall on SrTiO₃'s lattice goes from −90% to +90% in 1.4 cells, against 2 to 3 (arXiv:2209.01912). BaTiO₃'s 90° wall couldn't be compared, since its unstrained tetragonal phase is unstable at 0 K. PbTiO₃'s c/a is 1.086 in the main method and 1.167 in plain r²SCAN, against 1.064 at room temperature (2 and 10% more; doi:10.1107/S2052520616005114). Fe paired with an oxygen vacancy pins walls more than Nb does, as the hardening of PZT suggests (PMC5458888).", "doubts": ["Some of these results are doubtful; see the notes after them."], "frame": "The wall lies in the xy plane, with the domain A above it and B below, and a step moves it upwards, so that B grows. From the non-polar parent, A's cations are shifted against its anions towards +x, and B's towards −x, and at a 90° wall both towards +z as well. A row is a line of atoms along x.", "steps": [{"band": 1, "cations_in_the_rows_that_reverse": {"Pb": 2, "Zr": 2, "Ti": 2}}, {"band": 2, "cations_in_the_rows_that_reverse": {"Pb": 4, "Zr": 2, "Ti": 2}}], "in_r²SCAN+rVV10": {"lattice_Å": {"a": 3.987, "c": 4.182}, "shift_between_the_domains_as_a_share_of_the_pure_host's": 0.919, "wall's_area_in_the_cell_Å2": 66.7, "pure_host's_wall_energy_mJ_per_m2": 222, "bonds_and_charges": {"about": "An ion's neighbours are the counter-ions within 1.27 times the mean of its three shortest bonds.", "in_a_single_domain": {"Pb": {"ions_by_number_of_neighbours": {"8": 22, "9": 2, "11": 4, "12": 8}, "shortest_mean_longest_bond_Å": [2.449, 2.757, 3.222], "least_and_most_Bader_charge": [1.37, 1.44]}, "O": {"least_and_most_Bader_charge": [-1.34, -1.18]}, "Zr": {"ions_by_number_of_neighbours": {"6": 15}, "shortest_mean_longest_bond_Å": [1.949, 2.104, 2.436], "least_and_most_Bader_charge": [2.63, 2.64]}, "Ti": {"ions_by_number_of_neighbours": {"5": 4, "6": 17}, "shortest_mean_longest_bond_Å": [1.755, 1.989, 2.362], "least_and_most_Bader_charge": [2.29, 2.33]}}, "within_2.9_Å_of_the_walls": {"Pb": {"ions_by_number_of_neighbours": {"9": 3, "10": 4, "11": 1}, "shortest_mean_longest_bond_Å": [2.4, 2.796, 3.205], "least_and_most_Bader_charge": [1.39, 1.42]}, "O": {"least_and_most_Bader_charge": [-1.34, -1.21]}, "Zr": {"ions_by_number_of_neighbours": {"6": 7}, "shortest_mean_longest_bond_Å": [1.998, 2.104, 2.424], "least_and_most_Bader_charge": [2.64, 2.65]}, "Ti": {"ions_by_number_of_neighbours": {"5": 1, "6": 8}, "shortest_mean_longest_bond_Å": [1.805, 1.999, 2.376], "least_and_most_Bader_charge": [2.29, 2.32]}}}}, "gap_on_the_k-mesh,_which_misses_Γ,_in_a_single_domain_and_with_the_walls_eV": {"r²SCAN+rVV10": [2.57, 2.88], "HSE06": [3.5, 3.8]}, "structure_in_r²SCAN+rVV10": {"about": "The atoms within 2.9 Å of the plane where the domains were joined, in Å.", "cell": [[8.365, 0.0, 0.0], [0.0, 7.975, 0.0], [0.035, 0.1, 36.021]], "atoms": ["Zr 1.912 5.995 -1.990", "O -0.118 5.881 -2.105", "O 2.119 -0.012 -2.382", "Zr 1.888 2.005 -2.020", "O -0.132 1.918 -2.003", "O 2.251 3.979 -2.130", "Ti 6.068 6.081 -1.994", "O 4.230 5.964 -2.010", "O 6.278 -0.069 -2.025", "Ti 6.083 2.097 -2.004", "O 4.229 1.873 -1.993", "O 6.201 3.938 -2.040", "Pb -0.245 0.302 0.114", "O 1.918 6.017 0.008", "Pb -0.221 4.290 0.225", "O 1.987 1.720 -0.027", "Pb 4.310 0.322 -0.002", "O 6.180 5.871 -0.040", "Pb 4.388 4.260 0.071", "O 6.150 1.863 -0.037", "Zr 2.149 6.037 2.043", "O -0.272 5.950 1.967", "O 1.745 0.023 2.203", "Zr 2.120 2.042 1.991", "O -0.260 1.972 1.861", "O 1.715 4.022 1.983", "Ti 6.245 6.127 2.079", "O 4.159 5.909 1.931", "O 6.123 -0.019 1.980", "Ti 6.266 2.109 2.067", "O 4.142 1.959 1.918", "O 6.129 3.962 1.914"]}, "notes_on_the_results": {"doubts": ["From 1 of its four places the wall slid to another, or rows away from it reversed, so no mean barrier is given."]}, "run_times": ["r²SCAN+rVV10 relaxation of the unit cell, with starts or steps proposed by the learned potential PET-MAD, and its Berry phases (5 atoms): 31 s on 8 vCPUs (AMD EPYC).", "r²SCAN+rVV10 relaxations and elastic bands of a clean wall in the DFT code, with starts or steps proposed by the learned potential PET-MAD (45 atoms): 1,004 s on 8 vCPUs (AMD EPYC).", "r²SCAN+rVV10 single points, with a search for lower electronic states (45 atoms): 272 s on 8 vCPUs (AMD EPYC).", "r²SCAN+rVV10 relaxations of the alloy's two single domains, in the DFT code, with starts or steps proposed by the learned potential PET-MAD (180 atoms): 885 s on 16 vCPUs (AMD EPYC).", "r²SCAN+rVV10 relaxations of the alloy with the wall at one place, in the DFT code, with starts or steps proposed by the learned potential PET-MAD, 5 runs (180 atoms): 567 to 1,447 s each on 16 vCPUs (AMD EPYC, Intel Xeon).", "r²SCAN+rVV10 elastic bands of one step of the wall, in the DFT code, with starts or steps proposed by the learned potential PET-MAD, 2 runs (180 atoms): 1,395 to 3,538 s each on 16 vCPUs (AMD EPYC).", "r²SCAN+rVV10 single points, with a search for lower electronic states (180 atoms): 3,627 s on 16 vCPUs (AMD EPYC 9755).", "r²SCAN single points, with a search for lower electronic states (180 atoms): 3,118 s on 16 vCPUs (Intel Xeon 6975P-C).", "PBEsol single points, with a search for lower electronic states (180 atoms): 1,260 s on 16 vCPUs (AMD EPYC 9755).", "LDA single points, with a search for lower electronic states (180 atoms): 1,080 s on 16 vCPUs (Intel Xeon 6975P-C).", "HSE06 single points, with a search for lower electronic states (180 atoms): 236 s on one H100."]}